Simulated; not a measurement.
{"formula": "PrCuSb2", "space_group": "P4/nmm", "property": "plasma frequency and Fermi velocity", "method": {"name": "r²SCAN", "program": "Our DFT code and BoltzTraP2 26.3.1", "known_error": "In our tests on 28 metals, its plasma frequencies missed the measured ones by 13% in the median and were mostly too high, most of all in the magnets Fe and FeSn, at 1.7 and 2.6 times the measured."}, "notes": ["BoltzTraP2 interpolated the bands from 660 irreducible k-points. The sums over the Fermi surface are at 300 K, without spin–orbit coupling. The plasma frequency is Drude's, unscreened. All electrons are taken to have one mean free path λ, which isn't calculated. Correlations that make electrons heavier are left out.", "The remaining notes are on the crystal's structure and ground state.", "Pr is calculated as trivalent, with its 4f electrons held in the core, so their moment and levels are left out. Its PAW file is pslibrary's, regenerated with an added f projector that was set by agreement with VASP.", "The ground state's values with spin–orbit coupling are our DFT code's without it, plus the changes that VASP finds in r²SCAN, since our DFT code can't add it with our PAW files that hold 4f electrons in the core."], "structure": {"origin_choice": 2, "cell": {"a": 4.337, "c": 10.41}, "sites": [["Pr", "2c", 0.25, 0.25, 0.2525], ["Cu", "2a", 0.75, 0.25, 0], ["Sb", "2b", 0.75, 0.25, 0.5], ["Sb", "2c", 0.25, 0.25, 0.8532]], "relaxed_in": "r²SCAN", "starting_structure": "a calculated one from the Materials Project"}, "values": {"plasma_frequency_eV": 4.85, "rms_fermi_velocity_1e5_m_per_s": 8.38, "resistivity_times_mean_free_path_1e-16_ohm_m2": 20.8, "lowest_plasma_frequency_eV": 1.75, "highest_plasma_frequency_eV": 5.81, "resistivity_times_mean_free_path_along_best_axis_1e-16_ohm_m2": 15.0, "resistivity_times_mean_free_path_along_worst_axis_1e-16_ohm_m2": 92.8}, "ground_state": {"method": "r²SCAN", "program": "our DFT code", "energy_above_hull_meV_per_atom": 0, "magnetic_order_without_4f_moments": "none"}, "notes_on_the_results": {"notes": ["The plasma frequency is 5.81 eV in the ab plane and 1.75 along c, with a root mean square of 4.85. On their own k-mesh, these sums have 0.31 states per eV and atom at the Fermi level.", "The resistivity times λ is 15.0 × 10⁻¹⁶ Ω m² in the ab plane and 92.8 along c, with a harmonic mean of 20.8."]}, "run_times": {"this_property": ["Our DFT code, r²SCAN single point with band energies, 2 runs (8 atoms, 256 k-points): 14 s (bands at 50 k-points) and 20 s (bands at 115 k-points) on 4 vCPUs (AMD EPYC).", "Our DFT code, r²SCAN single point with band energies, 5 runs (8 atoms, 256 k-points): from 10 s (bands at 252 k-points) to 18 s (bands at 660 k-points) on 16 vCPUs (AMD EPYC), summing to 70 s.", "BoltzTraP2, band interpolation and Boltzmann transport, 4 runs (8 atoms, 5 bands): from 7 s (50 irreducible k-points) to 11 s (252 irreducible k-points) on 4 vCPUs (AMD EPYC), summing to 36 s.", "Together these used 23 vCPU-minutes."]}}